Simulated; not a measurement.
{"formula": "Bi2Te0.733Se2.267", "space_group": "R-3m", "property": "random alloy", "of": {"alloy": "Bi2(Te1-xSex)3", "x": 0.756}, "method": {"name": "r²SCAN+rVV10 on a special quasirandom cell of 75 atoms, at 0 K and without the entropy of mixing; the gap is HSE06's without spin–orbit coupling, self-consistent on one k-point, plus what a dense mesh adds in the end members, and with degenerate band edges averaged", "program": "The DFT code, and icet 4.0 for the arrangement", "known_error": "In our tests on 56 compounds of Tl, Pb or Bi, HSE06 without spin–orbit coupling missed the measured gap by 0.5 eV on average, and was usually too wide; in 15 alloys, mostly of tetrahedral semiconductors, its bowing was 0.2 eV off on average."}, "notes": ["The distances are means over each shared site's 3 or 6 nearest atoms.", "Te is spread evenly over 2 kinds of site, though real atoms may prefer one.", "The formation energy is relative to rhombohedral Bi, trigonal Se and trigonal Te.", "Our list of phases has no other structure of this formula, so none was compared.", "Coordinates of k are in the reciprocal axes of the conventional cell."], "structure": {"cell": {"a": 4.204, "c": 30.013}, "sites": [["Bi", "6c", 0, 0, 0.3988], [{"Te": 0.244, "Se": 0.756}, "3a", 0, 0, 0], [{"Te": 0.244, "Se": 0.756}, "6c", 0, 0, 0.2149]], "relaxed_in": "r²SCAN+rVV10", "starting_structure": "one between the relaxed Bi2Te3 and Bi2Se3, both begun in the structure of Bi2Te3, which is a measured one from the Crystallography Open Database"}, "values": {"band_gap_eV": 0.74, "band_gap_with_spin_orbit_eV": null, "gap_type": "direct", "valence_top_at": "Γ", "conduction_bottom_at": "Γ", "gaps_to_the_conduction_edge_at_other_points_eV": {"zone-boundary point k = (0, 0, 1.5)": 1.0}, "bowing_at_this_x_eV": 0.47, "end_members_gaps_in_this_structure_eV": {"Bi2Te3": 0.86, "Bi2Se3": 0.82}, "mixing_energy_meV_per_atom": 11.4, "interaction_parameter_eV_per_shared_site": 0.103, "formation_energy_eV_per_atom": -0.386, "density_g_per_cm3": 7.49, "volume_Å3_per_atom": 30.62, "volume_above_vegards_law_percent": 0.5, "mean_nearest_neighbour_distances_Å": {"Bi–Te": 3.12, "Bi–Se": 2.98}}, "ground_state": {"method": "r²SCAN+rVV10", "program": "dft", "energy_above_hull_meV_per_atom": 17}, "notes_on_the_results": {"notes": ["The gap with spin–orbit coupling has no value, since the coupling may have inverted r²SCAN+rVV10's bands, whose gap is 0.56 eV without it. Taken as it stands, the coupling's change of −0.44 eV would give 0.30 eV.", "Among measured and predicted phases the hull is of Bi2Se3 (R-3m) and Bi2Te2Se (R-3m), and lies 6 meV per atom below the end members in this structure, from which the mixing energy is taken.", "The structure is the supercell's average, in Bi2Te3's symmetry, and the atoms lie up to 0.25 Å from its sites. A learned potential took the relaxation's first steps, and DFT finished it."]}, "run_times": {"this_property": ["r²SCAN+rVV10 single point, 6 runs (5 atoms): from 10 s (100 k-points) to 25 s (100 k-points, spin-polarised) on 4 vCPUs, summing to 1.7 min.", "r²SCAN+rVV10 relaxation, 5 runs (5 atoms): from 28 s (64 k-points, 5 steps) to 77 s (121 k-points, 8 steps) on 4 vCPUs (Intel Xeon), summing to 4.5 min.", "r²SCAN+rVV10 relaxation, 3 runs: from 31 s (5 atoms, 338 k-points, 8 steps) to 30 min (75 atoms, 2×2×2 k-mesh, 6 steps) on 16 vCPUs (Intel Xeon), summing to 31 min.", "r²SCAN+rVV10 single point with band energies, 6 runs (5 atoms): from 8 s (144 k-points, bands at 23 k-points) to 20 s (144 k-points, bands at 94 k-points) on 4 vCPUs, summing to 81 s.", "r²SCAN+rVV10 single point with band energies (75 atoms, 1 k-point, bands at 8 k-points): 10 min on 16 vCPUs (Intel Xeon).", "r²SCAN+rVV10+SOC single point with band energies, 3 runs (5 atoms, bands at 6 k-points): from 28 s (100 k-points) to 52 s (15 k-points) on 4 vCPUs (Intel Xeon), summing to 2.1 min.", "r²SCAN+rVV10+SOC single point with band energies, 2 runs: 66 s (5 atoms, 100 k-points, with a search for the band edges) and 74 min (75 atoms, 1 k-point, bands at 1 k-point) on 16 vCPUs (Intel Xeon).", "The learned potential PET-MAD, first guess at the structure, which DFT may not use (5 atoms): 11 s on 4 vCPUs (Intel Xeon).", "The learned potential PET-MAD, relaxations of the shaken end members, with the choice of their supercell (75 atoms): 25 s on 4 vCPUs (Intel Xeon).", "HSE06 single point with band energies, 4 runs (5 atoms, bands at 6 k-points): from 66 s (121 k-points) to 2.5 min (15 k-points) on 16 vCPUs, summing to 6.4 min.", "icet and the learned potential PET-MAD, search for a special quasirandom structure, and its relaxation to start DFT from (75 atoms): 41 s on 4 vCPUs (Intel Xeon).", "HSE06 single point with unfolded bands (75 atoms, 1 k-point, bands at 3 k-points): 17 min on 32 vCPUs (AMD EPYC).", "Together these used 43 vCPU-hours.", "Of these, the runs added for a random alloy's supercell used 42 vCPU-hours.", "Its runs, timed or not, include those on its pure end members."]}}